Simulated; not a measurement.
{"formula": "AlP", "space_group": "F-43m", "property": "piezoelectric response", "method": {"name": "r²SCAN, from the Berry phases and stresses of strained cells, the Born charges and the vibrations at Γ, at 0 K", "program": "dft", "known_error": "In our tests of r²SCAN on three crystals like wurtzite, d₃₃ was 2 to 20% from the measured one, and a soft crystal's coefficients, or those whose electrons' and atoms' parts largely cancel, can be much further off."}, "notes": ["The coefficients are the independent ones of one domain, in Voigt's notation, with x along a and y in the plane of a and b. e is for a held strain, and d for a free crystal.", "The remaining notes are on the crystal's structure and ground state.", "The gap in r²SCAN is typically 20 to 30% too narrow, by our tests."], "caution": "Some of these results are doubtful; see the notes after them.", "values": {"largest_longitudinal_e_C_per_m2": 0.0, "largest_longitudinal_d_pC_per_N": 0.0, "largest_shear_d_pC_per_N": 0.0, "size_of_hydrostatic_d_pC_per_N": 0.0, "largest_longitudinal_g_mV_m_per_N": 0.2, "largest_thickness_coupling_k2_percent": 0.0, "largest_shear_thickness_coupling_k2_percent": 0.0, "largest_clamped_film_e31f_C_per_m2": 0.0, "largest_harvesting_figure_GPa": 0.0, "e_C_per_m2": {"e14": 0.0}, "d_pC_per_N": {"d14": 0.0}, "elastic_constants_GPa": {"C11": 137, "C12": 67.3, "C44": 67.0}}, "structure": {"cell": {"a": 5.479}, "sites": [["Al", "4a", 0, 0, 0], ["P", "4c", 0.25, 0.25, 0.25]], "relaxed_in": "r²SCAN", "starting_structure": "a measured one from the Crystallography Open Database"}, "ground_state": {"method": "r²SCAN", "program": "dft", "energy_above_hull_meV_per_atom": 0, "magnetic_order": "none"}, "notes_on_the_results": {"notes": ["The longitudinal e is largest in size along [111], at 0.00 C/m². Of that, −0.79 comes from the electrons with the atoms held, and +0.79 from the atoms' shifts, which follow the vibration at 439 cm⁻¹ (53% Al and 47% P, by kinetic energy).", "A plate's most nearly longitudinal thickness vibration has a coupling k² of under 0.1%, however the plate is cut. A shear thickness vibration's k² is under 0.1% in any cut.", "In a film that its substrate holds in the plane, the transverse coefficient e₃₁,f, which is the charge on its faces for a stretch in the plane, is up to 0.00 C/m² in size, with the film's normal along [001]. The harvesting figure e₃₁,f²/ε is under 0.1 GPa.", "In size, the largest longitudinal d is 0.0 pC/N, along [111]. The largest voltage coefficient g of a plate with electrodes on its faces, which is d over the free crystal's permittivity, both along its normal, is 0.2 mV m/N, along [111]. The largest shear coefficient of any cut is 0.0 pC/N in size, with the field along [001], and the shear in the plane normal to the field. The crystal isn't polar, so an equal pressure on all sides gives no polarisation.", "No total e here reaches 0.1 C/m², and two programs' values can differ by 0.02 C/m², so e and the figures that follow from it are rough."]}, "run_times": {"this_property": ["r²SCAN DFPT Γ-point phonons, permittivity and Born charges with their ground state (2 atoms, 6×6×6 k-mesh, 6×6×6 k-mesh for the field's response in a reduced basis): 18 s on 4 vCPUs (Intel Xeon).", "r²SCAN single point with Berry-phase polarisation, 3 runs (2 atoms, 7×7×7 k-mesh): 3 to 4 s each on 4 vCPUs (AMD EPYC), summing to 11 s.", "Together these used 1.9 vCPU-minutes."]}}